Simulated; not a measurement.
{"formula": "La3Ir7Zn2", "space_group": "R-3m", "property": "relaxed structure and formation energy", "method": {"name": "r²SCAN", "program": "dft", "known_error": "On alloys and other crystals with few anions or none in our tests, it missed measured formation enthalpies by 0.05 eV per atom and volumes by 1.5% on average. Its competing phases and elements may have used any of our builds. Put on one zero, their energies agreed within 0.13 meV per atom in nine of ten, but about one magnetic run in fifty ended in another state."}, "notes": ["A learned potential took the relaxation's first steps, and DFT finished it. No distortion of lower symmetry was looked for, except any that an order of spins or orbitals brings, so the crystal may be unstable against one.", "The values with spin–orbit coupling rest on a further run, with no atom moved. All the others leave it out.", "The hull is built from a list of measured and predicted phases of these elements, in the same method. Most of those were relaxed by a learned potential and then loosely by DFT, which in a few left the potential's cell as it was.", "In our tests the cohesive energies of 22 transition metals missed by 0.4 eV per atom on average, and a compound carries its elements' errors in proportion.", "The states at the Fermi level are averaged over about 0.1 eV.", "A label such as La1 counts that element's sites, in the structure's order.", "The formation energy is relative to double hcp La, fcc Ir and hcp Zn.", "Our list of phases has no other structure of this formula, so none was compared."], "values": {"formation_energy_eV_per_atom": -0.682, "energy_above_hull_meV_per_atom": 0, "cohesive_energy_eV_per_atom": 6.07, "band_gap_eV": 0.0, "states_at_fermi_level_per_eV_per_atom": 0.39, "unenhanced_sommerfeld_coefficient_mJ_per_K2_per_mol_of_atoms": 0.92, "density_g_per_cm3": 14.39, "volume_Å3_per_atom": 18.2, "magnetic_order": "none", "formation_energy_with_spin_orbit_eV_per_atom": -0.678, "band_gap_with_spin_orbit_eV": 0.0, "states_at_fermi_level_with_spin_orbit_per_eV_per_atom": 0.39, "dimensions_of_bonding": 3, "is_polar": false, "nearest_neighbours_Å": {"Ir–Zn": 2.58, "Ir–Ir": 2.68, "La–Ir": 3.11, "La–Zn": 3.16}, "neighbours": {"La1": "6 Zn at 3.16 Å, 12 Ir at 3.43 Å and 2 La at 3.53 Å", "La2": "12 Ir (6 at 3.11, 3 at 3.22 and 3 at 3.23 Å) and 4 La (3 at 3.44 and 1 at 3.53 Å)", "Ir1": "6 Ir at 2.68 Å and 6 La at 3.23 Å [icosahedron]", "Ir2": "2 Zn at 2.58 and 2.61 Å, 5 Ir (1 at 2.68, 2 at 2.70 and 2 at 2.78 Å) and 5 La (2 at 3.11, 1 at 3.22 and 2 at 3.43 Å) [icosahedron]", "Zn": "6 Ir (3 at 2.58 and 3 at 2.61 Å), 3 La at 3.16 Å and 3 Zn at 3.16 Å"}, "lowest_mixture_of_other_formulas": [{"formula": "LaIr2", "space_group": "Fd-3m", "share_of_atoms": 0.732, "formation_energy_eV_per_atom": -0.781, "structure_is_from": "the Materials Project"}, {"formula": "Ir4Zn9", "space_group": "I4/mmm", "share_of_atoms": 0.232, "formation_energy_eV_per_atom": -0.305, "structure_is_from": "our own calculations"}, {"formula": "LaIr4Zn", "space_group": "P-6m2", "share_of_atoms": 0.036, "formation_energy_eV_per_atom": -0.501, "structure_is_by_analogy": true}], "energy_above_that_mixture_meV_per_atom": -21}, "structure": {"cell": {"a": 5.48, "c": 25.194}, "sites": [["La", "3a", 0, 0, 0], ["La", "6c", 0, 0, 0.1399], ["Ir", "3b", 0, 0, 0.5], ["Ir", "18h", 0.1643, 0.8357, 0.2517], ["Zn", "6c", 0, 0, 0.3349]], "relaxed_in": "r²SCAN", "before_relaxation": {"source": "a calculated one from the Alexandria database", "space_group": "R-3m", "cell": {"a": 5.51, "c": 25.415}, "sites": [["La", "3a", 0, 0, 0], ["La", "6c", 0, 0, 0.14], ["Ir", "3b", 0, 0, 0.5], ["Ir", "18h", 0.1641, 0.8359, 0.2512], ["Zn", "6c", 0, 0, 0.3349]]}}, "notes_on_the_results": {"notes": ["The relaxed crystal is itself among the listed phases, one from Alexandria.", "No lower state came from starting with parallel spins."]}, "run_times": {"relaxation_and_ground_state": ["The learned potential PET-MAD, first guess at the structure, which DFT may not use (12 atoms): 19 s on 4 vCPUs (AMD EPYC).", "r²SCAN single point, 5 runs (12 atoms): from 12 s (196 k-points, light settings) to 29 s (500 k-points) on 4 vCPUs (AMD EPYC), summing to 1.8 min.", "r²SCAN relaxation (12 atoms, 196 k-points, 5 steps): 10 s on 16 vCPUs (AMD EPYC).", "r²SCAN single point with band energies (12 atoms, 196 k-points, bands at 150 k-points): 14 s on 16 vCPUs (AMD EPYC).", "r²SCAN single point with density of states (12 atoms, 108 k-points, 864-point k-mesh for the density of states): 11 s on 16 vCPUs (AMD EPYC).", "r²SCAN+SOC single point with density of states (12 atoms, 108 k-points, 864-point k-mesh for the density of states): 36 s on 16 vCPUs (AMD EPYC).", "Together these used 27 vCPU-minutes."]}}